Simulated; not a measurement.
{"formula": "BiCu2S3", "space_group": "Fdd2", "property": "orbital make-up of the electronic states", "method": {"name": "r²SCAN, with Löwdin's projections of the states", "program": "our DFT code", "known_error": "In our tests on 61 crystals, our DFT code and VASP agreed within 0.05 eV on a centre and 1 point on a share nine times in ten, but another choice of orbitals often changes a share by 10 to 60% of itself, and typically moves a centre by 0.1 eV, or by 0.3 for an early metal's d and 0.7 for a metal's p."}, "notes": ["Our DFT code projects the states on free atoms' orbitals, made orthogonal by Löwdin's method, and our own script averages over energy, so counts and shares are approximate.", "A shell's centre is the mean energy of the middle 80% of its filled states, over all its element's atoms, and its marks are the means around their 10% and 90% points. Its count includes its share of the bonds, so a formally empty shell has one too.", "Energies are from the Fermi level, and states are counted down to −12 eV, or −17 for Bi 6s, Bi 6p and S 3p. A shell may have gaps between its marks, so its centre is a mean and needn't be a level. Weight in a distant band can pull a mark far out, and the centre too.", "Densities of states are of both spins, and are converged to about 5%, except beside narrow peaks and in dips. Those at the Fermi level are averaged over about 0.1 eV, so beside a steep edge they take in its tail.", "The rest of the states lies in shells that aren't named, such as most elements' outer s, or in no orbital, as between the atoms. Most metals' empty p shells aren't projected on, so their neighbours' counts and shares take in part of that weight.", "These states are calculated without spin–orbit coupling, which would split Bi 6p."], "structure": {"cell": {"a": 7.439, "b": 25.914, "c": 10.384}, "sites": [["Bi", "16b", 0.0302, 0.1762, 0], ["Cu", "8a", 0, 0, 0.4637], ["Cu", "8a", 0, 0, 0.9767], ["Cu", "16b", 0.002, 0.3411, 0.9723], ["S", "16b", 0.0064, 0.2707, 0.1041], ["S", "16b", 0.0015, 0.4278, 0.6017], ["S", "16b", 0.0269, 0.0796, 0.5689]], "relaxed_in": "r²SCAN", "starting_structure": "a calculated one from the Alexandria database"}, "values": {"filled_shells": {"Bi 6s": {"electrons_per_atom": 1.9, "centre_eV": -10.65, "lower_mark_eV": -14.3, "upper_mark_eV": -4.0}, "Bi 6p": {"electrons_per_atom": 2.3, "centre_eV": null, "lower_mark_eV": null, "upper_mark_eV": -1.2}, "Cu 3d": {"electrons_per_atom": 9.6, "centre_eV": -2.3, "lower_mark_eV": -4.1, "upper_mark_eV": -0.9}, "S 3p": {"electrons_per_atom": 4.8, "centre_eV": -3.46, "lower_mark_eV": -5.5, "upper_mark_eV": -0.6}}, "states_at_the_fermi_level_per_eV_per_atom": 0.66, "mean_states_per_eV_per_atom_in_ranges_from_the_fermi_level": {"−1.5 to 0 eV": 0.89, "−0.3 to 0 eV": 0.88, "0 to 0.3 eV": 0.43, "0 to 1.5 eV": 0.12}, "shares_at_the_fermi_level_percent": {"S 3p": 56, "Cu 3d": 36, "Bi 6p": 2, "Bi 6s": 2, "the rest": 4}, "states_at_the_fermi_level_per_eV_per_atom_of_its_element": {"Bi 6s": 0.079, "Bi 6p": 0.09, "Cu 3d": 0.71, "S 3p": 0.74}}, "ground_state": {"method": "r²SCAN", "program": "our DFT code", "energy_above_hull_meV_per_atom": 62, "magnetic_order": "none"}, "notes_on_the_results": {"notes": ["Part of Bi 6p lies far down, among the s bands, which pull its lower mark down to −11.5 eV, and can pull its centre too, which comes out at −4.39 eV, so neither is given as a value.", "Within 1.5 eV of the Fermi level the density of states, per eV and atom and averaged over about 0.1 eV, is highest (1.11) at −1.40 eV. It stays above half of that from −2.78 to +0.08 eV, which reaches beyond those 1.5 eV. Unaveraged, it is under 0.002, as in a gap or a very light band, from about +0.58 to +1.38 eV."]}, "run_times": {"this_property": ["Our DFT code, r²SCAN single point with density of states (24 atoms, 6×6×6 k-mesh, 11×11×11 k-mesh for the density of states): 3.3 min on 16 vCPUs (AMD EPYC)."]}}